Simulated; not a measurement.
{"formula": "Ta6Mn5Fe", "space_group": "Immm", "property": "orbital make-up of the electronic states", "method": {"name": "r²SCAN, with Löwdin's projections of the states", "program": "our DFT code", "known_error": "In our tests on 61 crystals, our DFT code and VASP agreed within 0.05 eV on a centre and 1 point on a share nine times in ten, but another choice of orbitals often changes a share by 10 to 60% of itself, and typically moves a centre by 0.1 eV, or by 0.3 for an early metal's d and 0.7 for a metal's p."}, "notes": ["Our DFT code projects the states on free atoms' orbitals, made orthogonal by Löwdin's method, and our own script averages over energy, so counts and shares are approximate.", "A shell's centre is the mean energy of the middle 80% of its filled states, over all its element's atoms, and its marks are the means around their 10% and 90% points. Its count includes its share of the bonds, so a formally empty shell has one too.", "Energies are from the Fermi level, and states are counted down to −12 eV, or −17 for Ta 5d. A shell may have gaps between its marks, so its centre is a mean and needn't be a level. Weight in a distant band can pull a mark far out, and the centre too.", "Densities of states are of both spins, and are converged to about 5%, except beside narrow peaks and in dips. Those at the Fermi level are averaged over about 0.1 eV, so beside a steep edge they take in its tail.", "The rest of the states lies in shells that aren't named, such as most elements' outer s, or in no orbital, as between the atoms. Most metals' empty p shells aren't projected on, so their neighbours' counts and shares take in part of that weight.", "These states are calculated without spin–orbit coupling, which would split Ta 5d.", "The remaining notes are on the crystal's structure and ground state.", "r²SCAN puts the magnetic metals Cr, Fe and Co too low in energy beside many of their compounds, so one that has been made can seem unstable, most of all where that element is among its competing phases.", "r²SCAN can give a metal moments that are too large, or that the real one lacks, and can choose the wrong order."], "structure": {"cell": {"a": 4.308, "b": 6.095, "c": 12.916}, "sites": [["Ta", "4g", 0, 0.2486, 0], ["Ta", "8l", 0, 0.2505, 0.333], ["Mn", "2b", 0, 0.5, 0.5], ["Mn", "4i", 0, 0, 0.1666], ["Mn", "4j", 0.5, 0, 0.3337], ["Fe", "2c", 0.5, 0.5, 0]], "relaxed_in": "r²SCAN", "starting_structure": "a calculated one from the Alexandria database"}, "values": {"filled_shells": {"Ta 5d": {"electrons_per_atom": 4.0, "centre_eV": -2.93, "lower_mark_eV": -4.8, "upper_mark_eV": -1.3}, "Mn 3d": {"electrons_per_atom": 6.0, "centre_eV": -2.0, "lower_mark_eV": -3.8, "upper_mark_eV": -0.9}, "Fe 3d": {"electrons_per_atom": 6.9, "centre_eV": -2.26, "lower_mark_eV": -4.0, "upper_mark_eV": -0.9}}, "states_at_the_fermi_level_per_eV_per_atom": 0.45, "mean_states_per_eV_per_atom_in_ranges_from_the_fermi_level": {"−1.5 to 0 eV": 0.95, "−0.3 to 0 eV": 0.35, "0 to 0.3 eV": 0.41, "0 to 1.5 eV": 1.05}, "shares_at_the_fermi_level_percent": {"Ta 5d": 36, "Mn 3d": 28, "Fe 3d": 20, "the rest": 15}, "states_at_the_fermi_level_per_eV_per_atom_of_its_element": {"Ta 5d": 0.33, "Mn 3d": 0.31, "Fe 3d": 1.1}}, "ground_state": {"method": "r²SCAN", "program": "our DFT code", "energy_above_hull_meV_per_atom": 21, "magnetic_order": "antiferromagnetic"}, "notes_on_the_results": {"notes": ["Within 1.5 eV of the Fermi level the density of states, per eV and atom and averaged over about 0.1 eV, is highest (2.30) at +1.15 eV. Within 1.5 eV of the Fermi level it is lowest (0.22) at −0.35 eV."]}, "run_times": {"this_property": ["Our DFT code, r²SCAN single point with density of states (24 atoms, 245 k-points, 1,152-point k-mesh for the density of states, spin-polarised): 6.0 min on 16 vCPUs (AMD EPYC)."]}}